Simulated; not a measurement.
{"formula": "Ba2AgGaN", "space_group": "P2_1/m", "property": "band gap", "method": {"name": "HSE06, without phonons or spin–orbit coupling", "program": "dft", "known_error": "In our tests HSE06 closed several narrow gaps, of up to 0.3 eV, and an optical one of 0.75 eV. A zero can also be false where the real crystal has a lower symmetry."}, "notes": ["The calculation keeps the crystal's symmetry, so it could miss a gap that needs orbitals or charges to order, or atoms to pair."], "values": {"band_gap_eV": 0.0}, "structure": {"cell": {"a": 7.504, "b": 4.403, "c": 8.779, "beta": 110.75}, "sites": [["Ba", "2e", 0.1807, 0.25, 0.3837], ["Ba", "2e", 0.2012, 0.25, 0.9569], ["Ag", "2e", 0.642, 0.25, 0.3048], ["Ga", "2e", 0.5581, 0.25, 0.7232], ["N", "2e", 0.8227, 0.25, 0.8391]], "relaxed_in": "r²SCAN+rVV10", "starting_structure": "a calculated one from the Alexandria database"}, "ground_state": {"method": "r²SCAN+rVV10", "program": "dft", "energy_above_hull_meV_per_atom": 71, "band_gap_eV": 0.0, "magnetic_order": "none"}, "run_times": {"this_property": ["HSE06 single point with band energies (10 atoms, 54 k-points, bands at 11 k-points): 28 s on 16 vCPUs (AMD EPYC).", "HSE06 single point (10 atoms, 54 k-points): 22 s on 16 vCPUs (AMD EPYC).", "Together these used 13 vCPU-minutes."]}}